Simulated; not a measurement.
{"material": "Ti₃Ir on F-terminated diamond(001)", "family": "contacts to diamond", "design": {"semiconductor": "diamond", "face": "(001)", "contact": "Ti3Ir", "termination": "F"}, "name": "Ti₃Ir on F-terminated diamond(001)", "semiconductor": "diamond", "semiconductor_face": "(001)", "contact": "Ti3Ir", "contact_structure": "relaxed from COD 1537950", "contact_space_group": "Pm-3n", "spin": "none, so any magnetic order is left out", "terminating_element": "F", "segregated_element": null, "method": "Periodic cells of alternating semiconductor and contact, each with two interfaces and its own orientation of the contact, which takes the strain. The learned potential PET-MAD chose each cell's endings and arrangement. Our DFT code then relaxed all but the semiconductor's middle in r²SCAN (PAW, 480 eV). A barrier joins r²SCAN's Fermi level to the bulk's HSE06 band edges through the electrostatic potential in that middle, with spin–orbit coupling in the valence edge. It and the interface energy are means of the cell's two interfaces. The interface energy is against the bulk semiconductor and the strained contact, whose strain energy is the learned potential's, at the chemical potentials given, which are in the middle of any range that is left free, and against the pure element for any added atoms. That with no reservoir has each cell at the potentials that favour it least, of those that the two crystals allow. A relaxation has settled once its forces are under 0.12 eV/Å and the next step promises under 0.03 eV, or once they are under 0.35 eV/Å and two steps have gained under 0.03 eV.", "check_against_measurements": {"summary": "This method failed its comparison with measurements on such contacts. Against published hole barriers of 38 contacts on bare or terminated diamond, it was 0.62 eV off (root mean square), and 0.31 eV too high on average. The difference between two contacts or terminations was 0.66 eV off, which ties with the 0.67 eV of predicting none. Compounds and interface energies are unchecked. That comparison came before terminated faces were made to keep their order, and a rerun of most of those cases was no better. The calculated gap is 5.30 eV, against a measured 5.47 (as quoted by Baumann and Nemanich, Journal of Applied Physics 83, 2072, 1998). So these values are this method's, and aren't known to be a real contact's.", "properties": {}}, "notes": ["with one cell, the barrier is that of the arrangement found, and another search could give a different one", "the interface energy includes the added atoms' binding, against their own gas or crystal, so it can be negative", "every interface is clean and at 0 K; the search lets the outer 3 to 4 Å of each crystal mix, which for a reactive metal can take up most or all of the contact, as that may be only 11 Å thick", "the search is short and can miss the lowest arrangement, and the barriers have no image lowering or band bending", "the k-mesh is shifted to leave out the zone's centre, so states at a band's very edge aren't sampled; a negative barrier means that the Fermi level lies in the band, and its size is rough", "VASP supplied the band edges' small steps from the k-mesh to the true extrema, and the spin–orbit shift", "each face has one terminating atom for each of its outer atoms, and the search favoured arrangements that keep that layer on it under the contact"], "caution": "Some of these results are doubtful; see the notes after them.", "electron_barrier_eV": 0.31, "hole_barrier_eV": 4.99, "hse06_band_gap_eV": 5.3, "interface_energy_J_per_m2": -1.97, "interface_energy_with_no_reservoir_J_per_m2": -1.84, "values_are": "means over the cells", "cells_without_a_result": 0, "barrier_standard_error_eV": 0.23, "barrier_standard_error_is": "from the 0.23 eV by which such a contact's cells usually scatter", "chemical_potentials_against_the_elements_eV": {"C": 0.0, "Ti": -0.41, "Ir": -1.24}, "cells": [{"contact_face": "(100)", "contact_strains_percent": [0.8, 0.8], "area_angstrom2": 25.4, "formula": "C88F8Ir5Ti16", "electron_barrier_eV": 0.31, "hole_barrier_eV": 4.99, "interface_energy_J_per_m2": -1.97, "k_mesh": [6, 6, 1], "largest_force_eV_per_angstrom": 0.247, "relaxation_settled": true, "thickest_mixed_layer_angstrom": 0.0, "contact_atoms": 21, "contact_atoms_over_3.6_angstrom_from_the_semiconductors": 21, "structure_from_the_learned_potential": {"lattice_angstrom": [[5.035, 0.0, 0.0], [0.0, 5.035, 0.0], [2.491, -1.937, 37.287]], "species": ["Ti", "Ir", "Ti", "Ti", "Ti", "F", "F", "F", "F", "C", "C", "C", "C", "C", "C", "C", "C", "C", "C", "C", "C", "C", "C", "C", "C", "C", "C", "C", "C", "C", "C", "C", "C", "C", "C", "C", "C", "C", "C", "C", "C", "C", "C", "C", "C", "C", "C", "C", "C", "C", "C", "C", "C", "C", "C", "C", "C", "C", "C", "C", "C", "C", "C", "C", "C", "C", "C", "C", "C", "C", "C", "C", "C", "C", "C", "C", "C", "C", "C", "C", "C", "C", "C", "C", "C", "C", "C", "C", "C", "C", "C", "C", "C", "C", "C", "C", "C", "F", "F", "F", "F", "Ti", "Ti", "Ti", "Ir", "Ti", "Ir", "Ti", "Ti", "Ti", "Ir", "Ti", "Ti", "Ti", "Ir", "Ti", "Ti"], "cartesian_positions_angstrom": [[0.03, 1.589, -14.45], [2.543, 1.6, -13.333], [3.814, 4.111, -13.31], [1.268, 4.109, -13.307], [5.034, 1.594, -12.003], [3.78, 1.257, -10.113], [1.272, 1.259, -10.113], [3.768, 3.756, -10.106], [1.281, 3.764, -10.104], [0.812, 3.777, -8.808], [4.234, 3.772, -8.806], [4.239, 1.262, -8.784], [0.809, 1.263, -8.79], [1.187, 2.524, -8.018], [3.854, -0.004, -8.025], [3.852, 2.522, -8.018], [1.187, -0.0, -8.025], [2.521, 2.515, -7.201], [2.523, -0.003, -7.203], [5.039, -0.004, -7.034], [5.032, 2.517, -7.03], [2.522, 3.774, -6.278], [2.523, 1.258, -6.277], [5.038, 3.775, -6.18], [5.039, 1.255, -6.175], [3.768, 3.779, -5.338], [1.274, 3.775, -5.34], [1.277, 1.252, -5.34], [3.769, 1.259, -5.338], [3.764, 0.001, -4.448], [1.271, -0.005, -4.449], [1.272, 2.514, -4.452], [3.764, 2.519, -4.45], [2.518, 2.518, -3.561], [2.518, 0.0, -3.561], [0.0, 2.518, -3.561], [0.0, 0.0, -3.561], [2.518, 3.777, -2.67], [2.518, 1.259, -2.67], [0.0, 3.777, -2.67], [0.0, 1.259, -2.67], [3.777, 1.259, -1.78], [3.777, 3.777, -1.78], [1.259, 1.259, -1.78], [1.259, 3.777, -1.78], [3.777, 2.518, -0.89], [3.777, 5.036, -0.89], [1.259, 2.518, -0.89], [1.259, 5.036, -0.89], [0.0, 0.0, 0.0], [0.0, 2.518, 0.0], [2.518, 0.0, 0.0], [2.518, 2.518, 0.0], [0.0, 1.259, 0.89], [0.0, 3.777, 0.89], [2.518, 1.259, 0.89], [2.518, 3.777, 0.89], [1.259, 3.777, 1.78], [1.259, 1.259, 1.78], [3.777, 3.777, 1.78], [3.777, 1.259, 1.78], [1.259, 0.0, 2.67], [1.259, 2.518, 2.67], [3.777, 0.0, 2.67], [3.777, 2.518, 2.67], [2.518, 2.518, 3.561], [2.518, 0.0, 3.561], [5.036, 2.518, 3.561], [5.036, 0.0, 3.561], [-0.001, 1.258, 4.443], [5.034, 3.777, 4.44], [2.514, 3.775, 4.455], [2.516, 1.26, 4.449], [1.239, 3.774, 5.339], [3.787, 1.257, 5.335], [3.789, 3.776, 5.336], [1.246, 1.258, 5.335], [3.796, 2.515, 6.224], [1.243, 2.516, 6.225], [3.789, -0.002, 6.227], [1.244, 5.036, 6.224], [2.519, 2.519, 7.057], [2.515, -0.003, 7.065], [0.001, 2.522, 7.168], [-0.0, 5.036, 7.165], [2.516, 3.772, 7.922], [2.515, 1.263, 7.918], [-0.0, 3.779, 8.095], [0.0, 1.261, 8.091], [3.7, 3.776, 8.912], [1.333, 3.78, 8.909], [3.699, 1.263, 8.91], [1.334, 1.262, 8.908], [3.312, 5.038, 9.672], [1.717, 5.038, 9.676], [1.711, 2.52, 9.694], [3.327, 2.519, 9.696], [3.789, 2.519, 10.99], [1.251, 2.527, 10.998], [3.767, 5.044, 10.992], [1.262, -0.001, 11.005], [2.507, 4.688, 12.887], [3.762, 2.166, 14.195], [1.267, 2.17, 14.196], [5.031, 4.679, 14.22], [2.515, 4.69, 15.338], [2.516, 2.168, 16.59], [5.031, 3.427, 16.608], [5.03, 0.916, 16.616], [2.512, 4.684, 17.815], [5.034, 4.687, 19.086], [3.774, 2.168, 19.086], [1.255, 2.169, 19.088], [2.517, 4.687, 20.359], [2.518, 2.171, 21.581], [5.032, 3.423, 21.559], [5.032, 0.915, 21.566]]}, "structure_relaxed_in_r2scan": {"lattice_angstrom": [[5.035, 0.0, 0.0], [0.0, 5.035, 0.0], [2.458, -1.871, 38.45]], "species": ["Ti", "Ir", "Ti", "Ti", "Ti", "F", "F", "F", "F", "C", "C", "C", "C", "C", "C", "C", "C", "C", "C", "C", "C", "C", "C", "C", "C", "C", "C", "C", "C", "C", "C", "C", "C", "C", "C", "C", "C", "C", "C", "C", "C", "C", "C", "C", "C", "C", "C", "C", "C", "C", "C", "C", "C", "C", "C", "C", "C", "C", "C", "C", "C", "C", "C", "C", "C", "C", "C", "C", "C", "C", "C", "C", "C", "C", "C", "C", "C", "C", "C", "C", "C", "C", "C", "C", "C", "C", "C", "C", "C", "C", "C", "C", "C", "C", "C", "C", "C", "F", "F", "F", "F", "Ti", "Ti", "Ti", "Ir", "Ti", "Ir", "Ti", "Ti", "Ti", "Ir", "Ti", "Ti", "Ti", "Ir", "Ti", "Ti"], "cartesian_positions_angstrom": [[0.264, 1.482, -15.074], [2.559, 1.487, -13.969], [3.848, 3.994, -14.13], [1.337, 4.008, -13.948], [4.586, 1.466, -12.662], [3.768, 1.264, -10.112], [1.262, 1.255, -10.102], [3.769, 3.777, -10.091], [1.265, 3.781, -10.087], [0.808, 3.78, -8.819], [4.224, 3.778, -8.821], [4.23, 1.262, -8.822], [0.807, 1.259, -8.824], [1.178, 2.517, -8.023], [3.857, 0.005, -8.022], [3.85, 2.517, -8.023], [1.184, 0.004, -8.021], [2.514, 2.519, -7.209], [2.52, 0.002, -7.21], [5.039, 0.001, -7.034], [5.033, 2.518, -7.037], [2.518, 3.778, -6.283], [2.521, 1.26, -6.284], [5.036, 3.776, -6.181], [5.037, 1.26, -6.181], [3.764, 3.778, -5.341], [1.272, 3.778, -5.34], [1.274, 1.26, -5.342], [3.765, 1.26, -5.341], [3.764, 0.001, -4.452], [1.272, 0.002, -4.452], [1.272, 2.518, -4.452], [3.764, 2.519, -4.452], [2.518, 2.518, -3.561], [2.518, 0.0, -3.561], [0.0, 2.518, -3.561], [0.0, 0.0, -3.561], [2.518, 3.777, -2.67], [2.518, 1.259, -2.67], [0.0, 3.777, -2.67], [0.0, 1.259, -2.67], [3.777, 1.259, -1.78], [3.777, 3.777, -1.78], [1.259, 1.259, -1.78], [1.259, 3.777, -1.78], [3.777, 2.518, -0.89], [3.777, 5.036, -0.89], [1.259, 2.518, -0.89], [1.259, 5.036, -0.89], [0.0, 0.0, 0.0], [0.0, 2.518, 0.0], [2.518, 0.0, 0.0], [2.518, 2.518, 0.0], [0.0, 1.259, 0.89], [0.0, 3.777, 0.89], [2.518, 1.259, 0.89], [2.518, 3.777, 0.89], [1.259, 3.777, 1.78], [1.259, 1.259, 1.78], [3.777, 3.777, 1.78], [3.777, 1.259, 1.78], [1.259, 0.0, 2.67], [1.259, 2.518, 2.67], [3.777, 0.0, 2.67], [3.777, 2.518, 2.67], [2.518, 2.518, 3.561], [2.518, 0.0, 3.561], [5.036, 2.518, 3.561], [5.036, 0.0, 3.561], [-0.0, 1.259, 4.446], [5.035, 3.776, 4.445], [2.518, 3.776, 4.456], [2.52, 1.258, 4.455], [1.244, 3.78, 5.341], [3.791, 1.262, 5.343], [3.791, 3.779, 5.342], [1.246, 1.26, 5.339], [3.793, 2.52, 6.232], [1.245, 2.519, 6.226], [3.796, 0.002, 6.231], [1.249, 5.038, 6.231], [2.517, 2.519, 7.065], [2.522, 0.004, 7.07], [0.004, 2.519, 7.174], [0.004, 5.032, 7.177], [2.519, 3.778, 7.919], [2.521, 1.263, 7.923], [-0.002, 3.774, 8.105], [0.002, 1.258, 8.1], [3.694, 3.78, 8.913], [1.34, 3.776, 8.909], [3.7, 1.258, 8.912], [1.34, 1.26, 8.909], [3.324, 5.038, 9.715], [1.714, 5.035, 9.706], [1.702, 2.518, 9.716], [3.32, 2.517, 9.708], [3.783, 2.514, 10.975], [1.242, 2.523, 10.987], [3.776, 5.042, 11.003], [1.265, -0.008, 10.997], [2.441, 4.846, 13.409], [3.753, 2.296, 14.719], [1.237, 2.299, 14.744], [5.008, 4.815, 14.645], [2.503, 4.815, 15.796], [2.501, 2.236, 17.095], [5.0, 3.491, 17.166], [5.003, 0.962, 17.078], [2.477, 4.701, 18.3], [5.055, 4.707, 19.56], [3.792, 2.179, 19.592], [1.285, 2.181, 19.51], [2.614, 4.706, 20.81], [2.576, 2.16, 22.023], [5.127, 3.424, 22.001], [5.116, 0.902, 21.968]]}}], "notes_on_the_results": {"notes": ["at electron barriers under 0.36 eV the Fermi level is inside r²SCAN's own conduction band, whose electrons may hold the barrier up", "the search could add or remove atoms at the chemical potentials given, as if from a reservoir, and the interface energy includes what that gained; had the two crystals been their only source, with pure elements left over, the same cells would give −1.84 J/m², or less if those elements reacted in turn"]}, "run_times": ["structure search with the learned potential PET-MAD (117 atoms): 1,225 s on 16 vCPUs (AMD EPYC).", "r²SCAN relaxation in our DFT code (117 atoms): 1,163 s on 16 vCPUs (Intel Xeon).", "r²SCAN single point in our DFT code (117 atoms): 308 s on 16 vCPUs (AMD EPYC)."]}